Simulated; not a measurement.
{"formula": "CaMg2F6", "space_group": "C2/m", "property": "lattice thermal conductivity", "of": {"temperature_K": 300}, "method": {"name": "the phonons' Boltzmann equation with three-phonon, four-phonon and isotope scattering, and wave-like tunnelling between branches, on forces from r²SCAN", "program": "The DFT code, phono3py 4.13 and FourPhonon 1.3, with our own scripts for the force constants", "known_error": "In our test of r²SCAN near 300 K on 44 crystals that are bonded in three dimensions, it lay typically 13% above single crystals' measured values and 50% above polycrystals', and one in ten was off by a factor of 2."}, "notes": ["The crystal is taken as perfectly ordered, and any mixing of its elements on one kind of site, as in a solid solution, would usually lower the conductivity, and greatly if their masses differ widely.", "The conductivity is a mean over directions, for the perfect lattice as it is at 0 K, whether or not that survives to this temperature.", "The force constants were fitted to the forces in 158 randomly displaced supercells, with Born charges found by perturbation theory with r²SCAN.", "The strongest bonds set the cubic forces' share, which says little of a loosely held atom.", "The carriers' medians are weighted by the heat that each mode carries, and that of the free path needn't be the product of the other two. These medians follow whichever modes still carry the heat, so more scattering can raise them.", "Branches are counted from the lowest at each wavevector.", "The phonons' mesh has 1,050 wavevectors, and a listed mode's share of the heat is that of all its equivalent wavevectors together. The modes nearest Γ also stand for the longer waves that the mesh misses, so their shares, and those of the lowest frequencies, depend on the mesh.", "Tunnelling between branches is in the conductivity, and is left out of the shares of the heat and of the medians.", "An element's sites are numbered in the order in which the structure lists them.", "Wavevectors q are in the reciprocal axes of the conventional cell.", "The remaining notes are on the crystal's structure and ground state.", "The gap of a halide in r²SCAN is typically 25 to 35% too narrow, by our tests."], "values": {"conductivity_W_per_m_K": 5.3, "conductivity_by_axis_W_per_m_K": {"a": 4.4, "b": 6.6, "c": 4.4}, "principal_conductivities_W_per_m_K": [4.2, 5.0, 6.6], "isotopically_pure_conductivity_W_per_m_K": 5.3, "conductivity_in_100_nm_grains_W_per_m_K": 4.0, "conductivity_by_axis_within_one_100_nm_grain_W_per_m_K": {"a": 3.2, "b": 5.2, "c": 3.3}, "frequency_below_which_heat_is_carried_in_100_nm_grains_cm-1": {"50%": 98, "90%": 331}, "percent_of_heat_by_the_lowest_three_branches_in_100_nm_grains": 59, "lattice_thermal_diffusivity_mm2_per_s": 2.0, "isochoric_heat_capacity_MJ_per_m3_K": 2.63, "heat_carriers": {"median_free_path_nm": 18, "median_speed_km_per_s": 3.1, "median_lifetime_ps": 5.1, "percent_of_heat_capacity_that_carries_half_the_heat": 1.0}, "frequency_below_which_heat_is_carried_cm-1": {"50%": 68, "90%": 282}, "percent_of_heat_by_frequency_cm-1": {"0 to 50": 35, "50 to 100": 29, "100 to 150": 10, "150 to 200": 8, "200 to 250": 5, "250 to 300": 3, "300 to 350": 3, "350 to 400": 2, "over 400": 4}, "percent_of_heat_by_branch": {"1": 25, "2": 26, "3": 18, "4": 3, "5": 2, "6": 2, "7 to 27": 24}, "modes_that_carry_the_most_heat": [{"branch": 1, "at": "q = (0, 1/15, 0)", "equivalent_wavevectors": 2, "frequency_cm-1": 15, "speed_km_per_s": 2.6, "lifetime_ps": 260, "percent_of_heat": 3.6}, {"branch": 2, "at": "q = (1/5, 0, −1/7)", "equivalent_wavevectors": 2, "frequency_cm-1": 28, "speed_km_per_s": 4.3, "lifetime_ps": 56, "percent_of_heat": 2.9}, {"branch": 1, "at": "q = (1/5, 0, −1/7)", "equivalent_wavevectors": 2, "frequency_cm-1": 19, "speed_km_per_s": 2.5, "lifetime_ps": 120, "percent_of_heat": 2.1}, {"branch": 3, "at": "q = (1/5, 0, 0)", "equivalent_wavevectors": 2, "frequency_cm-1": 50, "speed_km_per_s": 6.4, "lifetime_ps": 17, "percent_of_heat": 1.9}, {"branch": 1, "at": "q = (1/5, 1/15, −1/7)", "equivalent_wavevectors": 4, "frequency_cm-1": 34, "speed_km_per_s": 3.7, "lifetime_ps": 27, "percent_of_heat": 1.6}, {"branch": 2, "at": "q = (0, 1/15, 0)", "equivalent_wavevectors": 2, "frequency_cm-1": 22, "speed_km_per_s": 3.8, "lifetime_ps": 51, "percent_of_heat": 1.6}, {"branch": 2, "at": "q = (1/5, 0, 0)", "equivalent_wavevectors": 2, "frequency_cm-1": 25, "speed_km_per_s": 3.5, "lifetime_ps": 45, "percent_of_heat": 1.6}, {"branch": 1, "at": "q = (0, 1/15, 1/7)", "equivalent_wavevectors": 4, "frequency_cm-1": 33, "speed_km_per_s": 3.7, "lifetime_ps": 25, "percent_of_heat": 1.5}], "heat_capacity_weighted_anharmonic_linewidth_percent_of_frequency": 3.5, "cubic_forces_at_classical_thermal_displacements_percent_of_harmonic": 19, "four_phonon_percent_of_heat_carrying_phonons_scattering": 13, "tunnelling_percent_of_conductivity": 11}, "structure": {"cell": {"a": 9.929, "b": 3.816, "c": 7.023, "beta": 118.04}, "sites": [["Ca", "2a", 0, 0, 0], ["Mg", "4i", 0.1732, 0, 0.5976], ["F", "4i", 0.0158, 0, 0.69], ["F", "4i", 0.2926, 0, 0.4208], ["F", "4i", 0.3482, 0, 0.8833]], "relaxed_in": "r²SCAN", "starting_structure": "a calculated one from the Alexandria database"}, "ground_state": {"method": "r²SCAN", "program": "dft", "energy_above_hull_meV_per_atom": 41, "magnetic_order": "none"}, "notes_on_the_results": {"notes": ["The direction of the lowest principal value lies 29° from c.", "The conductivity would be 15% higher without four-phonon scattering, and unchanged in the relaxation-time approximation.", "Our own correction for the longest sound waves, which phono3py's mesh samples poorly, gives 12% of the conductivity.", "The grains' walls are taken to scatter every phonon. The conductivity in grains includes 0.57 W/(m K) of tunnelling, which was calculated again with the walls' scattering added to the modes' widths. The values by axis within one grain include tunnelling.", "Tunnelling isn't calculated again for the mean values without four-phonon scattering and with one isotope of each element, but is held at 0.57 W/(m K).", "By the fitted force constants, the lowest optical mode at Γ is 114 cm⁻¹, with 59% of its kinetic energy on F (29% on F2 and 25% on F3) and 36% on Ca; and the lowest mode of the waves that double the cell, at q = (1/2, 1/2, 0), is 39 cm⁻¹, with 66% of its kinetic energy on F (36% on F2 and 15% on F3) and 32% on Ca. Under 40 cm⁻¹ the fit can be off by tens of cm⁻¹, and can hide a weak instability. A mode can be low because its atoms are heavy, so these shares needn't show which atom is held most loosely.", "A separate calculation of its harmonic spectrum, by frozen waves, found no imaginary mode at its own wavevectors."]}, "run_times": {"this_property": ["Drawing of randomly displaced supercells: 2 s on 4 vCPUs (AMD EPYC).", "r²SCAN single point, 159 runs: from 4 s (27 atoms, 12 k-points) to 37 s (45 atoms, 2×2×2 k-mesh) on 4 vCPUs, summing to 30 min.", "r²SCAN single point, 3 runs (45 atoms, 12 k-points): 6 to 13 s each on 16 vCPUs, summing to 29 s.", "r²SCAN DFPT permittivity and Born charges with their ground state (9 atoms, 100 k-points, further k-points of its own for the field's response): 13 s on 4 vCPUs (AMD EPYC).", "phono3py and FourPhonon, phonon Boltzmann transport with three-phonon scattering and randomly sampled four-phonon processes, after a fit of force constants to given forces (9 atoms, 1,050 three-phonon q-points): 5.7 min on 16 vCPUs (AMD EPYC).", "Together these used 3.7 vCPU-hours."]}}